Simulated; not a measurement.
{"formula": "MgCoSnF6", "space_group": "P312", "property": "Bader charges", "method": {"name": "r²SCAN+U (U = 2.3 eV on Co), with Bader's analysis of the density", "program": "our DFT code", "known_error": "In our tests on over 100 crystals, our DFT code's and VASP's mean charges of an element differed by 0.01 e in the median, and by about 0.3 e at most, in perchlorates, where our DFT code's match a calculation with all the electrons."}, "notes": ["A Bader charge is not an oxidation state: in a salt it's usually smaller, and in an alloy it also counts how the atoms share the space.", "Our own script averages the atoms' charges, and gives any maximum of the density on a bond between two like atoms of a non-metal or metalloid to those atoms.", "The values leave out spin–orbit coupling.", "The remaining notes are on the crystal's structure and ground state.", "In our tests on five chlorides and bromides, the gap in r²SCAN with a U was up to 1.5 eV too narrow. We have tested no fluoride, whose gap may be several eV too narrow.", "r²SCAN+U can choose the wrong magnetic order, or give one to a crystal that really has none."], "caution": "The crystal's structure or ground state is in some doubt; see the notes after the results.", "structure": {"cell": {"a": 5.324, "c": 5.084}, "sites": [["Mg", "1a", 0, 0, 0], ["Co", "1c", "1/3", "2/3", 0], ["Sn", "1f", "2/3", "1/3", 0.5], ["F", "6l", 0.0241, 0.3256, 0.7878]], "relaxed_in": "r²SCAN+U (U = 2.3 eV on Co)", "starting_structure": "a calculated one from the Alexandria database"}, "values": {"mean_charges_e": {"Mg": 1.79, "Co": 1.54, "Sn": 1.71, "F": -0.84}, "mean_basin_volumes_Å3": {"Mg": 4.5, "Co": 9.3, "Sn": 20.0, "F": 15.2}}, "ground_state": {"method": "r²SCAN+U", "program": "our DFT code", "energy_above_hull_meV_per_atom": 65, "magnetic_order": "antiferromagnetic", "kind_of_order_is_decided_in_this_method": false}, "notes_on_the_results": {"notes": ["The remaining notes are on the crystal's structure and ground state.", "The magnetic order is undecided, since the lowest states are too close to rank with confidence."]}, "run_times": {"this_property": ["Our DFT code, r²SCAN+U single point with Bader charges (18 atoms, 192 k-points, spin-polarised): 43 s on 16 vCPUs (AMD EPYC)."]}}